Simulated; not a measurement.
{"formula": "Ca3Au7Ge4", "space_group": "C2/m", "property": "Bader charges", "method": {"name": "r²SCAN, with Bader's analysis of the density", "program": "our DFT code", "known_error": "In our tests on over 100 crystals, our DFT code's and VASP's mean charges of an element differed by 0.01 e in the median, and by about 0.3 e at most, in perchlorates, where our DFT code's match a calculation with all the electrons."}, "notes": ["Sites are numbered by element in the order of the structure's list, and are given only where an element's atoms differ by 0.05 e or more.", "A Bader charge is not an oxidation state: in a salt it's usually smaller, and in an alloy it also counts how the atoms share the space.", "Our own script averages the atoms' charges, and gives any maximum of the density on a bond between two like atoms of a non-metal or metalloid to those atoms.", "Electrons between the atoms, as in an electride, count as an atom's unless the density has a maximum there.", "The values leave out spin–orbit coupling."], "caution": "The crystal's structure or ground state is in some doubt; see the notes after the results.", "structure": {"cell": {"a": 16.283, "b": 4.388, "c": 9.66, "beta": 125.38}, "sites": [["Ca", "2a", 0, 0, 0], ["Ca", "4i", 0.3224, 0, 0.3294], ["Au", "2c", 0, 0, 0.5], ["Au", "4i", 0.1421, 0, 0.3958], ["Au", "4i", 0.3092, 0, 0.9538], ["Au", "4i", 0.4977, 0, 0.7415], ["Ge", "4i", 0.1161, 0, 0.8306], ["Ge", "4i", 0.3205, 0, 0.6975]], "relaxed_in": "r²SCAN", "starting_structure": "a calculated one from the Alexandria database"}, "values": {"mean_charges_e": {"Ca": 1.45, "Au": -0.67, "Ge": 0.08}, "charges_of_unlike_sites_e": {"Au1": -0.65, "Au2": -0.72, "Au3": -0.73, "Au4": -0.57, "Ge1": 0.05, "Ge2": 0.11}, "mean_basin_volumes_Å3": {"Ca": 13.6, "Au": 24.0, "Ge": 18.2}}, "ground_state": {"method": "r²SCAN", "program": "our DFT code", "energy_above_hull_meV_per_atom": 28, "magnetic_order": "none"}, "notes_on_the_results": {"notes": ["The remaining notes are on the crystal's structure and ground state.", "Another structure of this formula, one from the Materials Project in space group Imm2, lies 14 meV per atom below the crystal."]}, "run_times": {"this_property": ["Our DFT code, r²SCAN single point with Bader charges (14 atoms, 324 k-points): 32 s on 16 vCPUs (Intel Xeon)."]}}